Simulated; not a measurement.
{"formula": "CsRbCa2Bi2", "space_group": "P4mm", "property": "band gap", "method": {"name": "HSE06, without phonons or spin–orbit coupling, but for the values that name the coupling", "program": "dft", "known_error": "In our tests on 56 compounds of Tl, Pb or Bi, HSE06 without spin–orbit coupling missed the measured gap by 0.5 eV on average, and was usually too wide."}, "notes": ["HSE06's band edges were sought on its k-mesh, at points where the ground state's bands lie at or near their edges, and where its own levels pointed to a narrower gap. So a place that symmetry doesn't fix is usually taken from those bands, and is only rough.", "The change that spin–orbit coupling makes to the gap is from HSE06 made self-consistent with it.", "In our tests on 16 gaps under 4 eV, HSE06 with the coupling was 0.2 eV narrower than measured on average, and it can be 1 eV narrower in an ionic crystal.", "Coordinates of k are in the reciprocal axes of the conventional cell."], "values": {"band_gap_eV": 1.54, "gap_type": "indirect", "valence_top_at": "near k = (0.2, 0.2, 0)", "conduction_bottom_at": "Γ", "least_direct_gap_eV": 1.68, "least_direct_gap_at": "Γ", "band_gap_with_spin_orbit_eV": 1.14, "least_direct_gap_with_spin_orbit_eV": 1.23}, "structure": {"cell": {"a": 5.454, "c": 8.739}, "sites": [["Cs", "1a", 0, 0, 0], ["Rb", "1b", 0.5, 0.5, 0.2725], ["Ca", "2c", 0.5, 0, 0.6345], ["Bi", "1a", 0, 0, 0.4396], ["Bi", "1b", 0.5, 0.5, 0.8306]], "relaxed_in": "r²SCAN+rVV10", "starting_structure": "a calculated one from the Open Quantum Materials Database"}, "ground_state": {"method": "r²SCAN+rVV10", "program": "dft", "energy_above_hull_meV_per_atom": 3, "band_gap_eV": 1.45, "band_gap_with_spin_orbit_eV": 1.11, "magnetic_order": "none"}, "run_times": {"this_property": ["HSE06 single point with band energies, 2 runs (6 atoms): 18 s (75 k-points, bands at 6 k-points) and 19 s (18 k-points, bands at 1 k-point) on 16 vCPUs (Intel Xeon).", "HSE06+SOC single point with band energies (6 atoms, 18 k-points, bands at 1 k-point): 51 s on 16 vCPUs (AMD EPYC).", "Together these used 23 vCPU-minutes."]}}